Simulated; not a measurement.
{"material": "amorphous SiO₂/largely crystalline HfO₂ with an oxide layer of 75% Tc and 25% Na", "family": "dipole layers between amorphous silica and largely crystalline hafnia", "design": {"dopant": "Na", "codopant": "Tc", "share": 75}, "added_cations_1e14_per_cm2": {"Na": 1.81, "Tc": 5.44}, "method": "Learned potentials made this structure. NEP89 quenched the two films, and PET-MAD relaxed them, and then, with every mass set to 25 u, melted the middle of the stack at 5000 K, held it at 3200 K for 4.5 ps, cooled it to 1400 K in 9 ps and then to 100 K, and relaxed it. r²SCAN at 500 eV (PAW, Γ point, dipole correction) then relaxed it for up to 12 steps, towards 0.12 eV/Å. Atoms tagged 0 stayed where the potentials put them, and those tagged 2 moved as one body. The undoped stacks' and crystalline oxides' values were calculated beforehand in the DFT code, with the same PAW files. A threshold shift is the vacuum step of a blank, which is the same stack with a layer of HfO₂, less this stack's. In trials with Tc alone, no chain of bonds joined the silica to the hafnia in 8 of 11 cells. The shift of such a cell is that of two separate faces with the oxide between them, and not of a bonded gate stack.", "check_against_measurements": "This method missed its check: for six elements, differences between mean shifts were 0.32 V off, where 0.25 was allowed and predicting no change gives 0.44. That supports a large change's direction, and not its size. The other quantities are unchecked. No measured shift was compared for Na. No measured shift was compared for Tc.", "limits": "There is no silicon channel, gate metal or fixed charge, and the layer was put at the interface by hand. The potentials have no explicit long-range electrostatics. PET-MAD's energies favour large dipoles more than r²SCAN's do, so it probably exaggerates differences between layers. The slab's free faces can set its gap. The melt's height is fixed by an assumed volume for each oxide, which the added thickness mostly repeats.", "note": "This is one small glass. Its step scatters from glass to glass by 0.6 to 1.2 V, depending on the layer, so only the mean of many is a prediction. A state's shares are as the DFT code divides it among the atoms, and another division would give other shares.", "zero_of_the_shifts": "The blank only adds HfO₂ to HfO₂, which should shift nothing, yet its vacuum step lies 0.26 ± 0.05 V from that of the stack with no layer, for an unknown cause. So the zero of these shifts is unsure by about that much, and those from the blank were mostly more negative than the measured ones.", "r2SCAN": {"vacuum_step_hafnia_less_silica_eV": -1.963, "slab_gap_eV": 0.676, "highest_filled_state_shares": {"O": 0.95, "Si": 0.05, "Hf": 0.0, "Tc": 0.0, "Na": 0.0}, "lowest_empty_state_shares": {"O": 0.49, "Si": 0.0, "Hf": 0.03, "Tc": 0.48, "Na": 0.0}, "threshold_shift_V": 0.108, "largest_force_left_eV_per_angstrom": 0.574, "dopants": {"Na": {"effective_coordination_number": 4.49, "oxygen_bond_angstrom": 2.382, "share_of_its_oxygens_on_Si": 0.3, "share_of_its_oxygens_on_Hf": 0.3}, "Tc": {"effective_coordination_number": 3.86, "oxygen_bond_angstrom": 1.714, "share_of_its_oxygens_on_Si": 0.08, "share_of_its_oxygens_on_Hf": 0.38}}, "Si_O_Si_bridges": 47, "oxygens_on_one_Si": 3, "O_O_bonds": 0}, "structure_from_the_learned_potentials": {"cell_angstrom": [10.5, 10.5, 31.0], "elements": "O O O O O O O O O O Si O O Si O Si O Si Si Si O O Si O Si Si O O O O O O O O O Si Si Si Si O O O O Si Si Si Si O O O O O O Si O Si Si Si O Si Si O O O Si O O O O O O O Hf O O Hf O O O Hf Hf O Hf O Hf Hf Hf Hf O Hf O O Hf O O O Hf Hf Hf O O O O O O O O O O O O Hf Hf O Hf Hf O O O Hf O O Hf O O O O O Hf O O O O O O Hf O O Hf O O O O Hf O O Tc O O Tc O O O Na Tc Tc Tc O O O Tc O O O Na O O O O O O O O O", "tags": "000000101001100110010111001110000001011111110011010100101011101010111111111211222211112211212122112222211112221211221211111121212122122122112222111111111111111111111111111111", "positions_angstrom": [[5.554, 1.892, 6.061], [6.562, 4.452, 5.553], [10.26, 9.547, 7.498], [0.335, 1.472, 8.617], [4.855, 10.169, 7.426], [3.696, 0.195, 5.085], [9.412, 2.874, 11.242], [0.95, 10.071, 5.172], [2.85, 8.485, 9.564], [6.982, 8.707, 7.526], [5.445, 3.518, 6.355], [5.385, 7.378, 18.091], [3.333, 9.822, 14.025], [2.313, 3.588, 5.989], [0.058, 5.784, 7.764], [3.507, 7.022, 9.286], [3.878, 6.191, 10.601], [0.138, 5.9, 6.15], [1.889, 1.726, 8.221], [6.608, 8.568, 12.376], [4.656, 7.613, 8.331], [2.395, 6.072, 8.58], [1.768, 3.959, 13.22], [7.936, 3.573, 9.265], [2.177, 0.62, 5.545], [10.296, 10.442, 8.827], [7.004, 3.76, 11.729], [9.632, 10.426, 13.841], [7.126, 1.426, 10.604], [8.821, 9.131, 5.468], [3.919, 3.954, 5.897], [5.776, 3.847, 7.945], [0.394, 7.495, 5.8], [2.238, 0.575, 7.153], [6.264, 9.827, 5.285], [3.614, 9.751, 12.392], [7.304, 8.705, 5.913], [3.118, 2.151, 11.173], [0.866, 5.953, 9.16], [0.301, 4.557, 12.797], [8.732, 10.418, 9.288], [6.518, 5.649, 10.0], [5.015, 8.933, 12.218], [4.113, 4.992, 11.699], [7.601, 5.665, 5.995], [6.919, 4.729, 8.749], [7.418, 10.4, 10.215], [7.078, 9.0, 13.898], [7.612, 5.646, 7.618], [4.079, 3.466, 11.049], [9.173, 5.46, 5.549], [7.628, 9.551, 11.568], [2.057, 3.175, 7.536], [10.387, 9.056, 5.956], [0.649, 9.866, 10.064], [5.102, 0.3, 5.941], [6.955, 5.455, 11.612], [5.566, 8.991, 8.291], [0.451, 4.731, 10.137], [1.549, 8.621, 10.486], [7.854, 2.855, 10.729], [7.103, 7.134, 5.458], [7.093, 7.083, 12.147], [1.957, 2.213, 5.122], [9.955, 4.405, 11.403], [1.336, 4.87, 5.639], [6.056, 9.685, 9.656], [8.746, 5.475, 11.596], [2.0, 2.606, 12.296], [0.678, 7.264, 10.183], [2.679, 1.746, 9.65], [3.741, 0.741, 11.772], [5.194, 5.544, 18.361], [10.076, 1.859, 20.354], [8.232, 6.884, 22.097], [1.265, 7.08, 24.383], [1.309, 6.799, 22.339], [1.08, 7.921, 14.475], [8.265, 5.714, 25.859], [10.015, 4.415, 25.488], [4.768, 1.831, 24.386], [4.768, 5.711, 25.855], [10.064, 5.819, 21.782], [8.415, 7.014, 15.601], [1.404, 2.922, 20.432], [8.056, 8.006, 20.038], [6.513, 9.663, 25.485], [6.518, 4.418, 25.486], [5.769, 1.656, 16.208], [6.235, 0.135, 21.744], [6.514, 8.191, 24.093], [1.281, 1.74, 22.29], [1.264, 1.829, 24.387], [1.225, 6.18, 17.746], [1.264, 8.52, 25.908], [8.263, 0.462, 25.862], [6.429, 5.71, 21.658], [10.177, 0.318, 21.737], [10.013, 9.665, 25.486], [3.016, 2.94, 24.101], [10.015, 2.941, 24.1], [8.262, 8.52, 25.905], [4.769, 3.271, 25.912], [2.674, 7.117, 19.945], [10.246, 4.429, 16.735], [4.765, 1.657, 22.306], [3.071, 3.751, 21.602], [4.762, 0.462, 25.858], [10.015, 8.19, 24.096], [3.015, 8.192, 24.096], [3.071, 1.627, 20.21], [8.265, 7.079, 24.38], [2.968, 5.734, 21.696], [4.739, 6.675, 22.266], [4.764, 7.079, 24.381], [3.016, 4.415, 25.488], [4.46, 9.691, 21.639], [1.266, 5.71, 25.856], [6.572, 9.071, 20.558], [4.722, 2.926, 20.68], [8.269, 3.224, 18.617], [6.375, 1.484, 20.273], [1.964, 4.141, 16.817], [1.253, 10.239, 15.935], [8.266, 3.272, 25.912], [7.052, 6.185, 19.858], [10.012, 5.662, 23.9], [10.086, 6.998, 19.959], [8.265, 1.828, 24.387], [9.974, 1.704, 16.945], [1.264, 3.269, 25.915], [3.008, 0.413, 23.901], [5.98, 7.979, 15.754], [3.015, 5.664, 23.901], [10.011, 0.413, 23.902], [2.911, 0.342, 21.807], [4.765, 8.519, 25.909], [6.512, 0.413, 23.901], [8.129, 2.666, 20.643], [1.345, 9.758, 21.402], [1.262, 0.46, 25.86], [6.517, 5.663, 23.898], [6.518, 2.942, 24.098], [3.014, 9.666, 25.486], [5.463, 5.38, 12.436], [7.288, 1.371, 13.774], [4.582, 1.774, 17.372], [7.968, 8.158, 17.982], [5.053, 3.053, 18.548], [1.152, 7.246, 19.08], [3.615, 5.074, 17.262], [3.012, 8.237, 16.392], [4.362, 0.233, 18.029], [9.582, 6.559, 13.564], [8.032, 10.492, 14.369], [9.112, 3.133, 17.042], [2.143, 9.034, 15.191], [3.142, 2.298, 16.571], [1.526, 3.242, 18.504], [8.0, 10.482, 16.057], [7.122, 7.226, 16.698], [2.249, 8.951, 11.928], [2.874, 5.052, 12.747], [9.154, 9.444, 20.846], [4.55, 8.846, 19.462], [9.005, 4.222, 21.493], [8.216, 1.34, 22.214], [4.633, 5.102, 20.276], [1.078, 4.911, 20.718], [1.787, 3.834, 14.824], [6.465, 3.743, 21.438], [7.998, 3.151, 15.797], [6.791, 5.488, 17.012], [1.048, 8.786, 18.461]]}, "structure_after_r2SCAN": {"cell_angstrom": [10.5, 10.5, 31.0], "elements": "O O O O O O O O O O Si O O Si O Si O Si Si Si O O Si O Si Si O O O O O O O O O Si Si Si Si O O O O Si Si Si Si O O O O O O Si O Si Si Si O Si Si O O O Si O O O O O O O Hf O O Hf O O O Hf Hf O Hf O Hf Hf Hf Hf O Hf O O Hf O O O Hf Hf Hf O O O O O O O O O O O O Hf Hf O Hf Hf O O O Hf O O Hf O O O O O Hf O O O O O O Hf O O Hf O O O O Hf O O Tc O O Tc O O O Na Tc Tc Tc O O O Tc O O O Na O O O O O O O O O", "tags": "000000101001100110010111001110000001011111110011010100101011101010111111111211222211112211212122112222211112221211221211111121212122122122112222111111111111111111111111111111", "positions_angstrom": [[5.554, 1.892, 6.061], [6.562, 4.452, 5.553], [10.26, 9.547, 7.498], [0.335, 1.472, 8.617], [4.855, 10.169, 7.426], [3.696, 0.195, 5.085], [9.447, 2.862, 11.206], [0.95, 10.071, 5.172], [2.9, 8.438, 9.674], [6.982, 8.707, 7.526], [5.445, 3.518, 6.355], [5.518, 6.698, 18.051], [3.438, 9.597, 14.038], [2.313, 3.588, 5.989], [0.058, 5.784, 7.764], [3.537, 6.987, 9.308], [3.884, 6.077, 10.58], [0.138, 5.9, 6.15], [1.889, 1.726, 8.221], [6.498, 8.499, 12.331], [4.656, 7.613, 8.331], [2.394, 6.102, 8.57], [1.769, 3.86, 13.158], [7.914, 3.551, 9.268], [2.177, 0.62, 5.545], [10.296, 10.442, 8.827], [7.058, 3.736, 11.757], [9.618, 9.158, 13.866], [7.162, 1.395, 10.664], [8.821, 9.131, 5.468], [3.919, 3.954, 5.897], [5.776, 3.847, 7.945], [0.394, 7.495, 5.8], [2.238, 0.575, 7.153], [6.264, 9.827, 5.285], [3.57, 9.653, 12.372], [7.304, 8.705, 5.913], [3.132, 2.069, 11.148], [0.872, 5.954, 9.147], [0.334, 4.533, 12.766], [8.752, 10.385, 9.342], [6.533, 5.637, 10.014], [4.918, 8.789, 12.047], [4.14, 4.898, 11.691], [7.601, 5.665, 5.995], [6.919, 4.729, 8.749], [7.426, 10.371, 10.249], [6.709, 9.028, 13.897], [7.612, 5.646, 7.618], [4.129, 3.362, 11.067], [9.173, 5.46, 5.549], [7.579, 9.485, 11.602], [2.057, 3.175, 7.536], [10.387, 9.056, 5.956], [0.695, 9.865, 10.028], [5.102, 0.3, 5.941], [6.987, 5.423, 11.619], [5.566, 8.991, 8.291], [0.493, 4.723, 10.124], [1.537, 8.6, 10.49], [7.882, 2.832, 10.732], [7.103, 7.134, 5.458], [7.095, 7.042, 12.201], [1.957, 2.213, 5.122], [9.984, 4.391, 11.376], [1.336, 4.87, 5.639], [6.068, 9.688, 9.652], [8.775, 5.469, 11.544], [1.966, 2.537, 12.2], [0.656, 7.259, 10.173], [2.721, 1.681, 9.623], [3.716, 0.663, 11.809], [5.421, 4.872, 18.217], [10.196, 0.956, 20.143], [8.335, 5.99, 21.879], [1.384, 6.131, 24.167], [1.429, 5.88, 22.13], [1.45, 7.411, 14.359], [8.383, 4.765, 25.643], [10.134, 3.466, 25.272], [4.886, 0.882, 24.17], [4.886, 4.762, 25.639], [10.179, 4.902, 21.583], [8.546, 6.502, 15.287], [1.543, 1.987, 20.194], [8.159, 7.124, 19.867], [6.632, 8.714, 25.269], [6.636, 3.469, 25.27], [5.838, 1.431, 15.55], [6.36, -0.726, 21.528], [6.632, 7.242, 23.877], [1.416, 0.816, 22.075], [1.383, 0.88, 24.172], [1.451, 5.683, 17.477], [1.382, 7.571, 25.692], [8.382, -0.488, 25.647], [6.556, 4.751, 21.457], [10.305, -0.587, 21.528], [10.132, 8.716, 25.27], [3.134, 1.991, 23.886], [10.134, 1.992, 23.884], [8.38, 7.571, 25.689], [4.887, 2.322, 25.697], [2.754, 6.259, 19.814], [10.328, 3.949, 16.849], [4.882, 0.755, 22.067], [3.22, 2.805, 21.345], [4.88, -0.488, 25.642], [10.134, 7.241, 23.88], [3.134, 7.243, 23.88], [3.216, 0.677, 19.942], [8.383, 6.13, 24.165], [3.099, 4.784, 21.501], [4.866, 5.724, 22.073], [4.883, 6.13, 24.166], [3.135, 3.466, 25.272], [4.598, 8.791, 21.376], [1.384, 4.761, 25.64], [6.729, 8.263, 20.294], [4.85, 2.018, 20.376], [8.392, 2.388, 18.423], [6.487, 0.59, 20.013], [2.082, 3.613, 16.712], [1.327, 9.64, 15.955], [8.384, 2.323, 25.697], [7.182, 5.273, 19.647], [10.131, 4.713, 23.685], [10.285, 6.12, 19.725], [8.384, 0.879, 24.172], [10.189, 1.226, 16.503], [1.383, 2.32, 25.7], [3.126, -0.536, 23.686], [6.128, 7.474, 15.731], [3.134, 4.715, 23.686], [10.129, -0.536, 23.687], [3.051, -0.578, 21.582], [4.883, 7.57, 25.693], [6.631, -0.536, 23.686], [8.248, 1.767, 20.416], [1.468, 8.846, 21.214], [1.38, -0.489, 25.644], [6.635, 4.714, 23.682], [6.636, 1.993, 23.883], [3.132, 8.717, 25.27], [5.482, 5.32, 12.428], [8.176, 1.033, 13.692], [4.771, 1.255, 16.824], [8.219, 7.361, 17.819], [5.245, 2.265, 18.22], [1.316, 6.597, 18.911], [3.773, 4.414, 17.182], [3.296, 7.821, 16.328], [4.718, -0.374, 17.267], [9.725, 6.851, 13.227], [8.197, 9.985, 14.346], [9.254, 2.575, 16.854], [2.361, 8.591, 15.159], [3.215, 1.771, 16.274], [1.696, 2.543, 18.334], [8.118, 10.063, 16.029], [7.327, 6.595, 16.465], [2.148, 8.934, 11.972], [2.919, 4.934, 12.762], [9.314, 8.484, 20.708], [4.765, 8.49, 18.948], [9.011, 3.364, 21.288], [8.325, 0.431, 21.99], [4.775, 4.21, 20.073], [1.156, 3.905, 20.658], [1.798, 3.574, 14.742], [6.554, 2.793, 21.217], [8.152, 2.792, 15.621], [6.92, 4.881, 16.737], [1.255, 8.191, 18.449]]}, "run_times": ["melt and quench of 2 cells with the learned potential PET-MAD, 64 runs (174 atoms): 2,402 to 5,936 s each on 4 vCPUs (AMD EPYC, Intel Xeon).", "r²SCAN relaxation, 128 runs (174 atoms): 200 to 1,229 s each on 16 vCPUs (AMD EPYC, Intel Xeon).", "HSE06 single point, 3 runs (174 atoms): 1,116 to 1,695 s each on 16 vCPUs (Intel Xeon)."]}